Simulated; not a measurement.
{"formula": "Sr4Ir6O19", "space_group": "I23", "property": "Mössbauer parameters", "of": {"nucleus": "193Ir"}, "method": {"name": "r²SCAN", "program": "dft", "known_error": "These runs use the DFT code's usual PAW data, as the ground state did."}, "notes": ["The hyperfine field rests on the calculated magnetic order, leaves out its orbital and dipolar parts, which can be as large, and isn't given as a value. It has hardly been tested at this nucleus, and may be several times off.", "Spin–orbit coupling is left out, which can move the gradients at and beside Ir. In our tests it moved some heavy elements' by next to nothing, and Bi's in Bi₂Se₃ by over half.", "The gradients are those of the magnetic state, whose order, uneven filling of the orbitals or slight distortion can give a site a gradient or an asymmetry that the structure's symmetry forbids.", "The gradient at Ir depends on how its open d shell is filled, which spin–orbit coupling, left out here, can change. In our tests on four salts of Fe with nearly degenerate d orbitals, the splittings were mostly 1.6 to 3 times too large.", "The remaining notes are on the crystal's structure and ground state.", "Without a U, r²SCAN can turn an insulating oxide or halide with moments into a metal.", "The magnetic orders were compared without spin–orbit coupling, which is strong on Ir, and can change which is lowest.", "r²SCAN can give a metal moments that are too large, or that the real one lacks, and can choose the wrong order."], "caution": "The crystal's structure or ground state is in some doubt; see the notes after the results.", "values": {"sites": {"Ir": {"isomer_shift_mm_per_s": 0.03, "quadrupole_splitting_mm_per_s": -3.09, "Vzz_1e21_V_per_m2": -20.0, "asymmetry": 0.05, "Vzz_axis": "along ⟨100⟩", "contact_hyperfine_field_T": null}}}, "structure": {"cell": {"a": 9.273}, "sites": [["Sr", "8c", 0.1488, 0.1488, 0.1488], ["Ir", "12e", 0.1613, 0.5, 0], ["O", "2a", 0, 0, 0], ["O", "12d", 0.3595, 0, 0], ["O", "24f", -0.0039, 0.2918, 0.3397]], "relaxed_in": "r²SCAN", "starting_structure": "a calculated one from the Alexandria database"}, "ground_state": {"method": "r²SCAN", "program": "dft", "energy_above_hull_meV_per_atom": 0, "magnetic_order": "antiferromagnetic"}, "notes_on_the_results": {"notes": ["The parameters are for atoms at rest. Velocities are for the γ ray of 73 keV. The splitting has the sign of eQVzz, for the ground level's tabulated quadrupole moment Q of +751 mb (Stone, IAEA, INDC(NDS)-0833, 2021).", "At Ir the calculation gives a contact hyperfine field of size 36.1 T.", "By Löwdin's projections in the DFT code, Ir's d orbitals hold 6.79 electrons, and dxy + dx²−y² − (dxz + dyz)/2 − dz² is −0.27, with z along the axis of Vzz. These counts move charge from anions to cations, so they compare only between sites with like neighbours, and to about 0.03 electron. A positive imbalance makes Vzz more positive, but uneven p orbitals, which aren't counted, often outweigh it.", "The isomer shift is against Ir metal, from the density at the nucleus by a straight line that is fitted to the measured shifts of 7 sites. So few sites make the known error itself unsure, and five of them are complex ions, which we calculated in salts of our own choice.", "The remaining notes are on the crystal's structure and ground state.", "By the formula's charges, its Ir has four 5d electrons, and in an octahedron spin–orbit coupling usually leaves such an ion with no moment (J = 0). So the real crystal may well have no moments on Ir, and no order of them. In our tests K₂OsBr₆ and Ba₂YIrO₆ kept their moments even with the coupling, though both are really non-magnetic (Warzanowski et al., doi:10.1103/PhysRevB.108.125120, 2023; and Hammerath et al., arXiv:1707.06027, 2017)."]}, "run_times": {"this_property": ["r²SCAN single point with electric field gradients (58 atoms, 128 k-points, spin-polarised): 85 s on 16 vCPUs (Intel Xeon).", "r²SCAN single point with electric field gradients on a coarser k-mesh as a check (58 atoms, 5×5×5 k-mesh, spin-polarised): 42 s on 16 vCPUs (Intel Xeon).", "r²SCAN single point (58 atoms, 108 k-points, spin-polarised): 95 s on 16 vCPUs (AMD EPYC).", "Together these used 59 vCPU-minutes."]}}